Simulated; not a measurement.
{"formula": "Rb2SbB3O8", "space_group": "P2_1/c", "property": "point defect", "of": {"defect": "Ba on Rb's site", "site": ["Rb", "4e", 0.2103, 0.0995, 0.416]}, "method": {"name": "HSE06 supercell at one k-point, with the atoms held where r²SCAN left them after a search in PBEsol, and corrected for its size", "program": "VASP 6.6.1, with our DFT code for the band gap and the permittivities, and pydefect 0.10.1 for the correction"}, "notes": ["VASP then ran HSE06 on three of the defect's structures and on the perfect cell, with the atoms held. Those are the states that were stable in r²SCAN or might become so, and the hybrid hasn't tested any other charge. The valence-band top is the perfect cell's highest level, moved by r²SCAN's step from its k-point to the true top, and the gap of 5.7 eV is HSE06's by our DFT code. These values leave out spin–orbit coupling, which hardly changes the ground state's gap.", "This Ba has its usual valence at a charge of +1, so at −1 the last electrons may be trapped on the host's atoms beside it. Only the nearest neighbours are listed, so longer bonds may be left out.", "The remaining notes are on the crystal's structure and ground state.", "The gap in r²SCAN is typically 20 to 30% too narrow, by our tests."], "caution": "Some of these results are doubtful; see the notes after them.", "structure": {"cell": {"a": 5.97, "b": 11.368, "c": 11.376, "beta": 103.67}, "sites": [["Rb", "4e", 0.2103, 0.0995, 0.416], ["Rb", "4e", 0.2504, 0.0977, 0.0175], ["Sb", "4e", 0.3695, 0.6902, 0.7193], ["B", "4e", 0.0989, 0.1666, 0.7073], ["B", "4e", 0.2423, 0.7405, 0.4468], ["B", "4e", 0.3332, 0.5237, 0.2046], ["O", "4e", 0.0155, 0.736, 0.9015], ["O", "4e", 0.0479, 0.6526, 0.7068], ["O", "4e", 0.1507, 0.0499, 0.6631], ["O", "4e", 0.2907, 0.641, 0.1806], ["O", "4e", 0.3094, 0.2276, 0.7701], ["O", "4e", 0.3078, 0.6614, 0.5416], ["O", "4e", 0.4159, 0.7153, 0.8979], ["O", "4e", 0.4506, 0.5175, 0.7403]], "relaxed_in": "r²SCAN", "starting_structure": "a measured one from the Crystallography Open Database"}, "values": {"host_band_gap_eV": 5.67, "stable_charges": [1, -1], "transition_levels": [{"charges": "+1/-1", "above_valence_band_eV": 4.09, "below_conduction_band_eV": 1.58}]}, "ground_state": {"method": "r²SCAN", "program": "our DFT code", "energy_above_hull_meV_per_atom": 0, "magnetic_order": "none"}, "notes_on_the_results": {"notes": ["Charges from +1 to −1 were calculated, in a supercell of 112 atoms whose images lie 11.5 Å apart. There, at one mean-value k-point, away from Γ, VASP relaxed 13 defect structures with PBEsol, and then, with r²SCAN, the best at each charge that the defect held. A relaxation stops, often at its first step in the second functional, once it is predicted to gain under 4 meV more in the first or 8 meV in the second, and that gain is counted. One that runs out of steps may have up to 50 meV left. The size correction (after Kumagai and Oba) uses a static permittivity of 6.2 to 7.1 by axis. Of two sites it is on the one that is lowest at a charge of +1, by 0.14 eV in PBEsol. Its other charges were started only there, and on another site its levels may differ.", "As the Fermi level rises through the gap, the defect's charge goes from +1 to −1. (+1/−1) lies 4.09 eV above the valence-band top and 1.58 eV below the conduction-band bottom. It takes more than one electron at once (negative U), and there the charge 0 lies 0.63 eV higher.", "Counting from the valence-band top, the study from r²SCAN's energies, in the same gap, has (+1/−1) at 4.03 eV.", "At a charge of +1, it has 8 O at 2.64 to 3.04 Å and 1 B at 3.24 Å, where Rb had 7 O at 2.72 to 3.14 Å and 1 B at 3.32 Å. At a charge of −1, it has 9 O at 2.58 to 3.25 Å and 1 B at 3.23 Å, where Rb had 7 O at 2.72 to 3.14 Å and 1 B at 3.32 Å, and lies 0.3 Å off the site, and one O atom has moved 1.5 Å towards the defect's site.", "At a charge of −1 at least one starting structure didn't settle, or rearranged the whole cell, and is left out.", "HSE06 often makes so wide a gap too narrow, by a few tenths of an eV or, in the widest, by over 2 eV, so levels may lie further from one edge or both than is given, and one just inside the true gap may be missed."], "on_the_method": {"known_error": "Twenty donors' levels were 0.13 eV from measured ones on average, but the eight deeper than 0.1 eV were 0.3 off and the worst 1.2."}}, "run_times": {"this_property": ["Our DFT code, r²SCAN single point (56 atoms, 16 k-points): 12 s on 16 vCPUs (Intel Xeon).", "Our DFT code, HSE06 single point with band energies (56 atoms, 8 k-points, bands at 1 k-point): 4.4 min on 32 vCPUs (Intel Xeon).", "Our DFT code, r²SCAN single point with band energies (56 atoms, 36 k-points, bands at 4 k-points): 16 s on 16 vCPUs (Intel Xeon).", "Our DFT code, r²SCAN DFPT Γ-point phonons, permittivity and Born charges with their ground state (56 atoms, 16 k-points, further k-points of its own for the field's response): 2.1 min on 16 vCPUs (AMD EPYC).", "pydefect, finite-size charge corrections, 14 runs: 2 to 4 s each on 4 vCPUs, summing to 35 s.", "Its runs, timed or not, include those on the perfect crystal, and the semilocal search for the defect's structures."]}}